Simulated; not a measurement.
{"formula": "Rb2UBr4Cl2", "space_group": "C2/m", "property": "magnetic ordering temperature, exchange couplings and magnons", "method": {"name": "r²SCAN+U (U = 1 eV on uranium) fit to collinear orders' energies, with a classical Monte Carlo", "program": "The DFT code and UppASD 6.0.2", "known_error": "Our tests had too few crystals with such spins to give its error."}, "notes": ["These values belong to the calculated collinear order, which may well not be the real one, and another order would have others.", "The couplings are from the energies of collinear orders, with the relaxed crystal held. 14 runs were made, in cells of up to 36 atoms. The k-meshes have 9 to 18 points.", "The Curie–Weiss temperature is much rougher than an ordering temperature, and can have the wrong sign where couplings compete.", "With the same couplings, quantum spins S would have mean-field and Curie–Weiss temperatures (S + 1)/S times as large as these classical ones.", "With a U the couplings and magnons may still be too strong. Classical spins order too low, which can hide that in the temperature.", "The remaining notes are on the crystal's structure and ground state.", "The ground state's moments on uranium are the spins alone, without the orbital moments that spin–orbit coupling brings. The real moments on uranium, and their order, may be quite different, or they may vanish.", "In our tests on UO₂, CeO₂ and CeF₃, the gap in r²SCAN+U was about 1 to 3 eV too narrow (against the measured gaps in Chen and Kaltsoyannis, J. Phys. Chem. C 126, 11426, 2022; Lukens et al., Chemical Science, 2023; and Itoh et al., Journal of Luminescence, 2009).", "With spin–orbit coupling a gap in r²SCAN+U is usually too narrow, so it needn't be nearer the real one than the gap without.", "r²SCAN+U can choose the wrong magnetic order, or give one to a crystal that really has none."], "caution": "Some of these results are doubtful; see the notes after them.", "structure": {"cell": {"a": 12.86, "b": 7.789, "c": 6.35, "beta": 96.35}, "sites": [["Rb", "4i", 0.3398, 0, 0.7205], ["U", "2a", 0, 0, 0], ["Br", "8j", 0.0998, 0.2571, 0.7874], ["Cl", "4i", 0.1558, 0, 0.2967]], "relaxed_in": "r²SCAN+U (U = 1 eV on uranium)", "starting_structure": "a calculated one from the Alexandria database"}, "values": {"curie_temperature_K": null}, "ground_state": {"method": "r²SCAN+U", "program": "dft", "energy_above_hull_meV_per_atom": 6, "magnetic_order": "ferromagnetic", "kind_of_order_is_decided_in_this_method": false}, "notes_on_the_results": {"notes": ["Because of the f moments of U, none of the figures below is given as a value.", "They are fitted to E = −Σ J e·e over pairs of unit vectors, so a positive J favours parallel spins. There are 4 couplings, out to 9.4 Å, which take in those of longer bonds. The fit misses the energies by 0.00 meV per spin, where those energies span 0.12 meV per spin. The spins are U 2.0 μB, by the orders' net moments. Spin–orbit coupling is left out, and the functional describes the f moments of U badly, so what follows may be far from the truth. One of the orders lies 0.12 meV per spin below the calculated order.", "The chief couplings in meV, each with the first atom's number of such neighbours: U–U −0.02 (2 at 6.35 Å), −0.01 (4 at 7.52 Å), −0.03 (2 at 7.79 Å), 0.00 (4 at 9.37 Å).", "All of one atom's couplings add up to: U −0.13 meV.", "Cooled in UppASD, the model ends in a spiral with a period of about 9.7 Å, 0.12 meV per spin below this order. In that state the U–U pairs at 6.35 Å that are parallel in this order have a mean cosine of −1.00, and the U–U pairs at 7.79 Å that are parallel in this order have a mean cosine of −0.99.", "In a classical Monte Carlo (UppASD) the cooled state orders at 0.20 K, against 0.42 K in mean field. That state isn't the collinear order that was calculated. The Curie–Weiss temperature is −0.51 K for these classical spins.", "The remaining notes are on the crystal's structure and ground state.", "The magnetic order is undecided, since the lowest states are too close to rank with confidence.", "The gap depends on the order: in r²SCAN+U and on the same k-points, another state, with opposed spins and no net moment, has a gap that is 0.10 eV wider."]}, "run_times": {"this_property": ["r²SCAN+U single point, 8 runs (spin-polarised): from 16 s (18 atoms, 18 k-points) to 81 s (36 atoms, 12 k-points) on 16 vCPUs, summing to 5.9 min.", "r²SCAN+U single point, 6 runs (18 atoms, spin-polarised): from 1.8 min to 1.9 min (both of those: 18 k-points) on 4 vCPUs (Intel Xeon), summing to 11 min.", "UppASD, classical Heisenberg Monte Carlo temperature scan with the model's ground state (1 spin and 6 couplings per cell, supercells of some thousands of spins): 33 s on 16 vCPUs (AMD EPYC).", "Together these used 2.5 vCPU-hours."]}}